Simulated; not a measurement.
{"formula": "YCuS2", "space_group": "Pnma", "property": "point defect", "of": {"defect": "F on S's site", "site": ["S", "4c", 0.2979, 0.25, 0.2562]}, "method": {"name": "HSE06 supercell at one k-point, with the atoms held where r²SCAN left them after a search in PBEsol, and corrected for its size", "program": "VASP 6.6.1, with our DFT code for the band gap and the permittivities, and pydefect 0.10.1 for the correction", "known_error": "Twenty donors' levels were 0.13 eV from measured ones on average, but the eight deeper than 0.1 eV were 0.3 off and the worst 1.2."}, "notes": ["Only the nearest neighbours are listed, so longer bonds may be left out.", "The remaining notes are on the crystal's structure and ground state.", "r²SCAN puts Cu's and Ag's filled d levels too high, so such a compound's gap is typically 0.6 to 1.1 eV too narrow, and can close."], "caution": "Some of these results are doubtful; see the notes after them.", "structure": {"cell": {"a": 13.454, "b": 3.946, "c": 6.245}, "sites": [["Y", "4c", 0.1345, 0.25, 0.0023], ["Cu", "4c", 0.4565, 0.25, 0.1218], ["S", "4c", 0.2979, 0.25, 0.2562], ["S", "4c", 0.4612, 0.25, 0.7461]], "relaxed_in": "r²SCAN", "starting_structure": "a measured one from the Crystallography Open Database"}, "values": {"host_band_gap_eV": 2.67, "stable_charges": null, "transition_levels": [{"charges": "+1/-1", "above_valence_band_eV": null, "below_conduction_band_eV": null}]}, "ground_state": {"method": "r²SCAN", "program": "our DFT code", "energy_above_hull_meV_per_atom": 0, "magnetic_order": "none"}, "notes_on_the_results": {"notes": ["Charges from +1 to −1 were calculated, in a supercell of 64 atoms whose images lie 10.1 Å apart. There, at one mean-value k-point, away from Γ, VASP relaxed ten defect structures with PBEsol, and then, with r²SCAN, the best at each charge that the defect held. A relaxation stops, often at its first step in the second functional, once it is predicted to gain under 4 meV more in the first or 8 meV in the second, and that gain is counted. One that runs out of steps may have up to 50 meV left. The size correction (after Kumagai and Oba) uses a static permittivity of 13.3 to 16.0 by axis. Of two sites it is on the one that is lowest at a charge of +1, by 0.38 eV in PBEsol. Its other charges were started only there, and on another site its levels may differ.", "VASP then ran HSE06 on two of the defect's structures and on the perfect cell, with the atoms held. Those are the states that were stable in r²SCAN or might become so, and the hybrid hasn't tested any other charge. The valence-band top is the perfect cell's highest level, moved by r²SCAN's step from its k-point to the true top, and the gap of 2.7 eV is HSE06's by our DFT code.", "As the Fermi level rises through the gap, the defect's charge seems to go from +1 to −1. (+1/−1) isn't settled: at a charge of 0, the search for a trapped electron found only one that has at most a quarter of its orbital on any one atom, and whose depth this method can't give. Whatever that state's energy, the charges +1 and −1 cross 2.37 eV above the valence-band top and 0.30 eV below the conduction-band bottom, so the donor level is at least that deep. The charge of −1 may not be stable at all, since the state at a charge of 0 may lie lower.", "Counting from the valence-band top, the study from r²SCAN's energies, in the same gap, has (+1/−1) unsettled at 2.35 eV.", "At a charge of +1, it has 2 Y at 2.23 Å, where S had 1 Cu at 2.29 Å and 3 Y at 2.66 to 2.71 Å (of which 1 Y is now 3.40 Å away and 1 Cu is now 3.10 Å away), and lies 0.6 Å off the site, and one Cu atom has moved 0.7 Å away from the defect's site. At a charge of −1, it has 2 Y at 2.18 to 2.25 Å, where S had 1 Cu at 2.29 Å and 3 Y at 2.66 to 2.71 Å (of which 1 Y is now 3.40 Å away and 1 Cu is now 3.14 Å away), and lies 1.1 Å off the site.", "HSE06 often makes so wide a gap too narrow, by a few tenths of an eV or, in the widest, by over 2 eV, so levels may lie further from one edge or both than is given, and one just inside the true gap may be missed.", "Another form of this crystal is 1 meV per atom lower, so this one may be unstable to a distortion that this supercell can't hold."]}, "run_times": {"this_property": ["Our DFT code, r²SCAN single point (16 atoms, 30 k-points): 10 s on 4 vCPUs (AMD EPYC).", "Our DFT code, HSE06 single point with band energies (16 atoms, 30 k-points, bands at 4 k-points): 1.8 min on 16 vCPUs (AMD EPYC).", "Our DFT code, r²SCAN single point with band energies (16 atoms, 64 k-points, bands at 4 k-points): 16 s on 4 vCPUs (AMD EPYC).", "Our DFT code, r²SCAN DFPT Γ-point phonons, permittivity and Born charges with their ground state (16 atoms, 48 k-points, further k-points of its own for the field's response): 88 s on 16 vCPUs (AMD EPYC).", "pydefect, finite-size charge corrections, 15 runs: 2 to 3 s each on 4 vCPUs, summing to 39 s.", "Its runs, timed or not, include those on the perfect crystal, and the semilocal search for the defect's structures."]}}